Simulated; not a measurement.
{"material": "amorphous SiO₂/largely crystalline HfO₂ with an oxide layer of Sn, at 3.6×10¹⁴ cations/cm²", "family": "thinner and thicker dipole layers between amorphous silica and largely crystalline hafnia", "design": {"dopant": "Sn", "codopant": null, "share": 50, "cations": 4}, "added_cations_1e14_per_cm2": {"Sn": 3.63}, "method": "Learned potentials made this structure. NEP89 quenched the two films, and PET-MAD relaxed them, and then, with every mass set to 25 u, melted the middle of the stack at 5000 K, held it at 3200 K for 4.5 ps, cooled it to 1400 K in 9 ps and then to 100 K, and relaxed it. r²SCAN at 500 eV (PAW, Γ point, dipole correction) then relaxed it for up to 12 steps, towards 0.12 eV/Å. Atoms tagged 0 stayed where the potentials put them, and those tagged 2 moved as one body. The undoped stacks' and crystalline oxides' values were calculated beforehand in the DFT code, with the same PAW files. A threshold shift is the vacuum step of a blank, which is the same stack with a layer of HfO₂, less this stack's. The blank's layer has as many cations as this one. What HSE06 adds to the blank is taken from a blank with eight. No cell was tested for whether bonds still join the silica to the hafnia.", "check_against_measurements": "At this dose the method failed its check. With La, Al and Y, mean shifts from the blank were 0.165 V off, where predicting no shift gives 0.166, though the three came out in the measured order. From the stack with no layer, which wasn't the check's zero, they were 0.05 V off. The measured values were interpolated or scaled from other doses, and the other elements and quantities are unchecked at this one. No measured shift was compared for Sn.", "limits": "There is no silicon channel, gate metal or fixed charge, and the layer was put at the interface by hand. The potentials have no explicit long-range electrostatics. PET-MAD's energies favour large dipoles more than r²SCAN's do, so it probably exaggerates differences between layers. The slab's free faces can set its gap. The melt's height is fixed by an assumed volume for each oxide, which the added thickness mostly repeats.", "note": "This is one small glass. Its step scatters from glass to glass by 0.6 to 1.2 V, depending on the layer, so only the mean of many is a prediction. A state's shares are as the DFT code divides it among the atoms, and another division would give other shares.", "zero_of_the_shifts": "The blank only adds HfO₂ to HfO₂, which should shift nothing, yet its vacuum step lies 0.21 ± 0.05 V from that of the stack with no layer, for an unknown cause. So the zero of these shifts is unsure by about that much, and those from the blank were mostly more negative than the measured ones. This layer's mean shift is negative from the blank and positive from the stack with no layer, so the calculation doesn't show which way it moves a threshold.", "threshold_shift_of_all_cells_V": {"mean": -0.082, "standard_error": 0.066, "cells": 118, "mean_from_the_stack_with_no_layer": 0.111}, "r2SCAN": {"vacuum_step_hafnia_less_silica_eV": -2.263, "slab_gap_eV": 3.134, "highest_filled_state_shares": {"Si": 0.02, "O": 0.96, "Hf": 0.01, "Sn": 0.0}, "lowest_empty_state_shares": {"Si": 0.02, "O": 0.54, "Hf": 0.09, "Sn": 0.35}, "threshold_shift_V": 0.438, "largest_force_left_eV_per_angstrom": 0.097, "dopants": {"Sn": {"effective_coordination_number": 4.89, "oxygen_bond_angstrom": 2.015, "share_of_its_oxygens_on_Si": 0.21, "share_of_its_oxygens_on_Hf": 0.84}}, "Si_O_Si_bridges": 44, "oxygens_on_one_Si": 8, "O_O_bonds": 0}, "structure_from_the_learned_potentials": {"cell_angstrom": [10.5, 10.5, 28.0], "elements": "Si O Si O O O O O O Si O O Si O O O Si O O O Si O O O Si O O O O O Si O Si Si Si Si Si Si O O O O O Si Si O O O Si O O Si O Si Si O O Si O Si O O O O Si O O O O O Si O O Hf O O O O O O O O Hf Hf O Hf O O Hf O O O O O O O O O Hf Hf Hf Hf Hf Hf Hf O Hf O O O O O Hf Hf Hf Hf O O O Hf O O O Hf O O O Hf O O O O O Hf Hf O O O O Hf O Hf O O O Sn Sn O O O O O Sn Sn O O", "tags": "001010011000010001111111000001010000111000110110110101100110010001101110211221221112112121212112221212111221111211212211222211222212122112121221111111111111", "positions_angstrom": [[4.132, 8.754, 5.962], [2.688, 8.373, 5.26], [0.86, 0.002, 11.395], [7.721, 10.191, 6.323], [8.485, 7.51, 13.841], [3.812, 10.216, 6.57], [1.936, 1.716, 6.08], [3.783, 3.143, 10.088], [4.224, 8.986, 12.214], [5.612, 3.394, 6.674], [0.353, 2.418, 8.17], [10.269, 0.332, 6.676], [8.254, 7.881, 8.497], [9.326, 2.907, 10.351], [8.756, 3.938, 7.932], [3.432, 5.638, 8.38], [9.342, 2.672, 8.763], [1.691, 1.152, 10.557], [3.967, 6.29, 11.829], [6.196, 2.761, 10.907], [4.374, 7.715, 11.177], [5.874, 5.183, 10.082], [8.075, 2.266, 12.617], [1.399, 6.522, 10.103], [0.407, 1.832, 6.632], [3.043, 1.366, 8.35], [9.001, 9.326, 8.48], [4.945, 4.82, 6.25], [0.233, 7.231, 5.581], [0.756, 9.008, 10.755], [9.237, 6.753, 6.02], [3.538, 7.909, 9.799], [8.638, 3.799, 6.305], [2.546, 6.866, 9.005], [3.883, 5.871, 6.825], [1.753, 7.31, 6.107], [0.783, 7.465, 11.309], [6.48, 2.175, 12.392], [4.127, 0.672, 10.815], [9.83, 2.774, 5.804], [2.514, 5.866, 5.93], [5.71, 3.415, 8.278], [0.159, 2.712, 12.709], [2.339, 0.043, 14.201], [7.04, 8.724, 6.104], [5.601, 2.965, 13.537], [1.537, 10.25, 12.844], [8.46, 1.379, 8.286], [5.348, 3.656, 9.847], [9.852, 0.591, 11.492], [4.424, 7.41, 6.85], [8.856, 6.314, 12.847], [5.634, 8.903, 5.3], [6.829, 6.343, 10.706], [9.464, 2.141, 11.793], [9.16, 6.843, 7.643], [8.917, 5.226, 5.592], [3.135, 1.624, 9.945], [7.988, 7.001, 9.793], [3.354, 1.25, 6.781], [6.888, 8.104, 7.625], [9.858, 6.834, 11.683], [7.098, 3.296, 6.008], [4.581, 2.198, 6.27], [8.854, 0.055, 7.436], [3.808, 0.634, 13.642], [6.076, 0.585, 12.466], [1.863, 7.658, 7.727], [7.531, 5.782, 12.045], [0.712, 6.498, 15.87], [4.562, 0.068, 12.248], [8.114, 7.74, 5.357], [9.167, 1.582, 22.686], [6.66, 0.545, 17.612], [10.428, 1.608, 18.124], [6.358, 1.58, 22.736], [9.168, 5.084, 22.683], [1.798, 10.215, 17.513], [1.428, 3.331, 20.924], [3.923, 8.58, 22.687], [2.77, 7.055, 17.111], [7.952, 3.615, 17.081], [2.935, 6.182, 13.468], [10.462, 10.329, 22.312], [2.695, 5.199, 19.025], [4.134, 3.254, 18.486], [3.918, 1.587, 22.682], [7.925, 5.188, 19.096], [7.795, 1.582, 21.213], [2.65, 1.729, 19.039], [3.959, 6.83, 20.727], [10.39, 5.103, 18.44], [9.174, 8.583, 22.686], [2.617, 3.577, 17.121], [4.302, 6.818, 14.66], [3.915, 5.084, 22.687], [6.357, 5.08, 22.737], [3.953, 3.338, 20.727], [6.67, 5.147, 17.403], [5.212, 6.831, 22.313], [8.437, 8.314, 15.597], [2.546, 5.082, 21.211], [1.455, 5.229, 17.196], [9.606, 10.163, 18.613], [4.016, 6.727, 18.673], [6.678, 3.331, 20.923], [10.465, 6.831, 22.308], [1.52, 1.176, 15.008], [5.24, 3.813, 16.628], [5.236, 1.544, 18.718], [3.712, 1.406, 16.549], [9.204, 3.33, 20.729], [4.818, 8.265, 15.84], [1.625, 1.79, 16.889], [7.795, 5.082, 21.212], [3.621, 10.451, 18.563], [9.207, 10.33, 20.729], [1.108, 5.082, 22.734], [6.564, 1.289, 15.873], [9.21, 3.258, 18.467], [1.108, 1.58, 22.74], [6.364, 8.583, 22.738], [6.681, 10.33, 20.921], [5.207, 3.332, 22.31], [5.948, 7.677, 10.922], [5.271, 4.955, 18.866], [6.683, 6.832, 20.926], [5.215, 10.33, 22.311], [1.431, 10.332, 20.924], [3.958, 10.328, 20.73], [8.045, 1.452, 19.018], [9.208, 6.833, 20.726], [6.53, 8.854, 15.267], [2.55, 8.582, 21.213], [2.544, 1.582, 21.213], [3.15, 8.563, 19.177], [5.133, 9.642, 17.517], [1.434, 6.833, 20.919], [9.4, 5.092, 13.741], [10.458, 3.33, 22.313], [8.356, 10.016, 17.121], [7.799, 8.582, 21.214], [1.114, 8.58, 22.736], [10.238, 9.16, 15.538], [2.178, 4.474, 14.072], [5.013, 2.3, 15.302], [0.319, 3.891, 14.245], [5.466, 6.911, 17.222], [1.62, 7.389, 12.692], [2.774, 9.217, 15.128], [8.188, 8.584, 19.192], [0.329, 3.513, 16.206], [9.187, 6.837, 18.655], [1.285, 8.408, 16.467], [0.075, 8.296, 18.242], [8.191, 6.716, 16.875]]}, "structure_after_r2SCAN": {"cell_angstrom": [10.5, 10.5, 28.0], "elements": "Si O Si O O O O O O Si O O Si O O O Si O O O Si O O O Si O O O O O Si O Si Si Si Si Si Si O O O O O Si Si O O O Si O O Si O Si Si O O Si O Si O O O O Si O O O O O Si O O Hf O O O O O O O O Hf Hf O Hf O O Hf O O O O O O O O O Hf Hf Hf Hf Hf Hf Hf O Hf O O O O O Hf Hf Hf Hf O O O Hf O O O Hf O O O Hf O O O O O Hf Hf O O O O Hf O Hf O O O Sn Sn O O O O O Sn Sn O O", "tags": "001010011000010001111111000001010000111000110110110101100110010001101110211221221112112121212112221212111221111211212211222211222212122112121221111111111111", "positions_angstrom": [[4.132, 8.754, 5.962], [2.688, 8.373, 5.26], [0.858, 0.044, 11.334], [7.721, 10.191, 6.323], [8.501, 7.571, 13.716], [3.812, 10.216, 6.57], [1.936, 1.716, 6.08], [3.792, 3.16, 10.11], [4.22, 9.074, 12.205], [5.612, 3.394, 6.674], [0.353, 2.418, 8.17], [10.269, 0.332, 6.676], [8.254, 7.881, 8.497], [9.323, 2.948, 10.339], [8.756, 3.938, 7.932], [3.432, 5.638, 8.38], [9.342, 2.672, 8.763], [1.716, 1.206, 10.556], [3.839, 6.382, 11.969], [6.269, 2.768, 10.812], [4.331, 7.725, 11.242], [5.806, 5.208, 10.113], [8.111, 2.286, 12.606], [1.385, 6.536, 10.082], [0.407, 1.832, 6.632], [3.043, 1.366, 8.35], [9.001, 9.326, 8.48], [4.945, 4.82, 6.25], [0.233, 7.231, 5.581], [0.762, 9.065, 10.674], [9.237, 6.753, 6.02], [3.549, 7.888, 9.824], [8.638, 3.799, 6.305], [2.546, 6.866, 9.005], [3.883, 5.871, 6.825], [1.753, 7.31, 6.107], [0.768, 7.522, 11.239], [6.532, 2.217, 12.301], [4.188, 0.651, 10.661], [9.83, 2.774, 5.804], [2.514, 5.866, 5.93], [5.71, 3.415, 8.278], [0.191, 2.739, 12.639], [2.375, 0.34, 14.04], [7.04, 8.724, 6.104], [5.656, 3.086, 13.383], [1.49, 10.348, 12.81], [8.46, 1.379, 8.286], [5.345, 3.675, 9.83], [9.842, 0.616, 11.436], [4.424, 7.41, 6.85], [8.888, 6.342, 12.759], [5.634, 8.903, 5.3], [6.796, 6.342, 10.726], [9.477, 2.164, 11.753], [9.16, 6.843, 7.643], [8.917, 5.226, 5.592], [3.151, 1.651, 9.918], [7.918, 7.02, 9.786], [3.354, 1.25, 6.781], [6.888, 8.104, 7.625], [9.836, 6.878, 11.569], [7.098, 3.296, 6.008], [4.581, 2.198, 6.27], [8.854, 0.055, 7.436], [3.799, 0.871, 13.404], [6.108, 0.636, 12.391], [1.863, 7.658, 7.727], [7.559, 5.743, 12.023], [1.282, 6.731, 15.39], [4.592, 0.142, 12.127], [8.114, 7.74, 5.357], [9.414, 1.985, 22.422], [6.916, 0.831, 17.459], [10.64, 1.982, 17.999], [6.605, 1.983, 22.473], [9.415, 5.487, 22.42], [1.807, 10.562, 17.365], [1.675, 3.734, 20.661], [4.17, 8.984, 22.424], [2.899, 7.422, 17.003], [8.136, 4.014, 16.776], [2.779, 6.393, 13.627], [10.709, 10.732, 22.049], [2.958, 5.547, 18.773], [4.364, 3.65, 18.292], [4.165, 1.99, 22.418], [8.145, 5.568, 18.815], [8.042, 1.984, 20.95], [2.863, 2.11, 18.796], [4.206, 7.233, 20.464], [10.605, 5.549, 18.125], [9.421, 8.986, 22.423], [2.833, 3.898, 16.9], [4.324, 7.111, 14.594], [4.162, 5.487, 22.424], [6.604, 5.483, 22.474], [4.2, 3.741, 20.464], [6.853, 5.522, 17.131], [5.459, 7.234, 22.049], [8.55, 8.661, 15.294], [2.794, 5.485, 20.948], [1.726, 5.56, 16.966], [9.934, 10.527, 18.342], [4.25, 7.126, 18.434], [6.925, 3.734, 20.66], [10.712, 7.234, 22.045], [1.581, 1.509, 14.845], [5.403, 4.132, 16.43], [5.424, 1.904, 18.436], [3.818, 1.591, 16.312], [9.451, 3.733, 20.466], [4.961, 8.632, 15.577], [1.782, 2.13, 16.738], [8.042, 5.484, 20.949], [3.82, 10.829, 18.28], [9.454, 10.733, 20.465], [1.356, 5.485, 22.471], [6.738, 1.597, 15.742], [9.424, 3.66, 18.127], [1.355, 1.983, 22.477], [6.611, 8.986, 22.475], [6.928, 10.733, 20.657], [5.454, 3.734, 22.047], [5.917, 7.648, 11.051], [5.516, 5.346, 18.632], [6.93, 7.236, 20.663], [5.462, 10.732, 22.048], [1.678, 10.735, 20.661], [4.205, 10.731, 20.466], [8.237, 1.884, 18.757], [9.455, 7.236, 20.463], [6.65, 9.226, 14.958], [2.797, 8.985, 20.949], [2.791, 1.985, 20.95], [3.368, 8.964, 18.927], [5.353, 9.957, 17.32], [1.681, 7.236, 20.655], [9.524, 5.191, 13.699], [10.705, 3.733, 22.05], [8.67, 10.418, 16.85], [8.047, 8.984, 20.95], [1.362, 8.983, 22.472], [10.421, 9.3, 15.193], [2.27, 4.51, 14.0], [5.16, 2.571, 15.189], [0.417, 3.929, 14.131], [5.658, 7.288, 16.965], [1.54, 7.53, 12.644], [2.909, 9.579, 15.02], [8.399, 8.99, 18.918], [0.428, 3.784, 16.147], [9.356, 7.223, 18.391], [1.457, 8.705, 16.221], [0.282, 8.592, 17.961], [8.368, 7.115, 16.615]]}, "run_times": ["melt and quench of 2 cells with the learned potential PET-MAD, 64 runs (156 atoms): 2,024 to 5,084 s each on 4 vCPUs (AMD EPYC, Intel Xeon).", "r²SCAN relaxation, 128 runs (156 atoms): 91 to 918 s each on 16 vCPUs (AMD EPYC, Intel Xeon).", "HSE06 single point, 4 runs (156 atoms): 401 to 711 s each on 16 vCPUs (AMD EPYC, Intel Xeon)."]}